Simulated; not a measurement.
{"formula": "Cr5SnS8", "space_group": "Cm", "property": "Bader charges", "method": {"name": "r²SCAN, with Bader's analysis of the density", "program": "our DFT code", "known_error": "In our tests on over 100 crystals, our DFT code's and VASP's mean charges of an element differed by 0.01 e in the median, and by about 0.3 e at most, in perchlorates, where our DFT code's match a calculation with all the electrons."}, "notes": ["Sites are numbered by element in the order of the structure's list, and are given only where an element's atoms differ by 0.05 e or more.", "A Bader charge is not an oxidation state: in a salt it's usually smaller, and in an alloy it also counts how the atoms share the space.", "Our own script averages the atoms' charges, and gives any maximum of the density on a bond between two like atoms of a non-metal or metalloid to those atoms.", "Electrons between the atoms, as in an electride, count as an atom's unless the density has a maximum there.", "The values leave out spin–orbit coupling.", "The remaining notes are on the crystal's structure and ground state.", "Without a U, r²SCAN can turn an insulating sulfide or selenide with moments into a metal, as r²SCAN did GaV₄S₈ in our tests, though most such metals had no gap in HSE06 either.", "r²SCAN can give a metal moments that are too large, or that the real one lacks, and can choose the wrong order.", "r²SCAN's large moments on Cr made several metals' volumes over 5% too large in our tests."], "caution": "The crystal's structure or ground state is in some doubt; see the notes after the results.", "values": {"mean_charges_e": {"Cr": 1.37, "Sn": 0.91, "S": -0.97}, "charges_of_unlike_sites_e": {"S1": -1.05, "S2": -0.97, "S3": -0.91, "S4": -0.96, "S5": -0.84, "S6": -1.05, "S7": -1.04, "S8": -0.96}, "mean_basin_volumes_Å3": {"Cr": 9.6, "Sn": 28.1, "S": 23.0}}, "structure": {"cell": {"a": 18.052, "b": 3.441, "c": 8.627, "beta": 103.57}, "sites": [["Cr", "2a", 0, 0, 0], ["Cr", "2a", 0.0446, 0, 0.3518], ["Cr", "2a", 0.3469, 0, 0.021], ["Cr", "2a", 0.635, 0, 0.6857], ["Cr", "2a", 0.6843, 0, 0.0437], ["Sn", "2a", 0.8113, 0, 0.5737], ["S", "2a", 0.1044, 0, 0.8625], ["S", "2a", 0.1701, 0, 0.5238], ["S", "2a", 0.2568, 0, 0.1879], ["S", "2a", 0.4308, 0, 0.8433], ["S", "2a", 0.5138, 0, 0.5101], ["S", "2a", 0.5788, 0, 0.1702], ["S", "2a", 0.7713, 0, 0.8582], ["S", "2a", 0.9175, 0, 0.1778]], "relaxed_in": "r²SCAN", "starting_structure": "a calculated one from the Alexandria database"}, "ground_state": {"method": "r²SCAN", "program": "our DFT code", "energy_above_hull_meV_per_atom": 53, "magnetic_order": "antiferromagnetic", "kind_of_order_is_decided_in_this_method": false}, "notes_on_the_results": {"notes": ["The remaining notes are on the crystal's structure and ground state.", "The magnetic order is undecided, since the lowest states are too close to rank with confidence.", "The ground state's Fermi level lies about 0.7 eV above a gap of about 0.4 eV, with 2 electrons between them for every 28 atoms."]}, "run_times": {"this_property": ["Our DFT code, r²SCAN single point with Bader charges (28 atoms, 240 k-points, spin-polarised): 4.7 min on 16 vCPUs (AMD EPYC)."]}}